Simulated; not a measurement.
{"title": "Co-reactant's ligand exchange, on hydroxylated rutile SnO₂(110), with 4.7 terminal OH and 4.7 bridging OH per nm²: first Ga(NMe₂)₃ monomer binds at O–H and loses NMe₂ as HNMe₂; and in this step H₂O replaces the grafted group's NMe₂ with OH, releasing HNMe₂", "sort": "co-reactant's ligand exchange", "process": "Steps of this sort occur in a co-reactant's half-cycle of atomic layer deposition. These molecules and this surface are one of many combinations that were calculated for comparison, and need not be a working process.", "equation": "O–Ga(NMe₂)₂* + H₂O → O–Ga(NMe₂)(OH)* + HNMe₂", "notation": "A star marks what is bound to the surface. The atoms before a grafted atom count the surface's hydrogens that its ligands have taken, and it may be bonded to more. NMe₂ is dimethylamido.", "surface": "hydroxylated rutile SnO₂(110), with 4.7 terminal OH and 4.7 bridging OH per nm², carrying the product of O–H* + Ga(NMe₂)₃ → O–Ga(NMe₂)₂* + HNMe₂. As first prepared, its Ga atom was bonded to one O and one OH of the face's own", "molecules": ["Ga(NMe₂)₃, tris(dimethylamido)gallium", "H₂O, water", "HNMe₂, dimethylamine"], "series": [{"series": "on several surfaces: first Ga(NMe₂)₃ monomer binds at X–H and loses NMe₂ as HNMe₂; and in this step H₂O replaces the grafted group's NMe₂ with OH, releasing HNMe₂", "what_changes": "the surface", "here": "hydroxylated rutile SnO₂(110), with 4.7 terminal OH and 4.7 bridging OH per nm²"}, {"series": "on hydroxylated rutile SnO₂(110), with 4.7 terminal OH and 4.7 bridging OH per nm²: first M(NMe₂)₃ binds at O–H and loses NMe₂ as HNMe₂; and in this step H₂O replaces the grafted group's NMe₂ with OH, releasing HNMe₂", "what_changes": "the central atom M", "here": "Ga"}, {"series": "on hydroxylated rutile SnO₂(110), with 4.7 terminal OH and 4.7 bridging OH per nm²: first GaL₃ binds at O–H and loses L as HL; and in this step H₂O replaces the grafted group's L with OH, releasing HL", "what_changes": "the ligand L", "here": "NMe₂"}], "method": {"slab": "The slab was cut from the bulk crystal, with 4 trilayers, of which the lowest 2 are held. Water was split on it, at places that were sought with the learned potential PET-MAD and ranked in r²SCAN+rVV10. Its back has the same ending, which is held too. The cell has r²SCAN+rVV10's own lattice constants. Binding on this face changes with the number of layers. On the bare slab, split water is bound about 0.1 eV (6%) more weakly than with five or six. For this record DFT relaxed all but the 90 held atoms of the slab's 198 (GaSn₄₈C₄H₃₅N₂O₁₀₈), in a periodic cell of 11.71 by 11.71 Å at 70° (1.29 nm²) that is 32.5 Å high.", "dft": "Plane-wave PAW DFT in our DFT code, with a cutoff of 540 eV (around which the plane waves fade out), the Γ point alone, Gaussian smearing of 0.01 eV and a dipole correction. Each gas is one molecule in a box, at the same cutoff. Structures were converged on r²SCAN+rVV10's own forces, to 0.03 eV/Å unless a doubt says otherwise, by our optimiser, in which a learned potential only chooses the next point. Each energy is then a single point with a search for lower electronic states, magnetic ones included. The values in HSE06-D3(BJ), rev-vdW-DF2 and RPBE are such single points on r²SCAN+rVV10's structures, and not those methods' own minima or saddles. RPBE has no dispersion term, so can put a state that dispersion binds, as it does a large adsorbed molecule, far too high.", "search": "Paths were searched with the potential PET-MAD (PET-MAD-S 1.6, learned from r²SCAN without spin), with D3(BJ) added. From 8 choices of reacting atoms it relaxed 224 poses with the bonds half made, tried to climb from 35 of them to saddles, and drove the bonds from 20 other starts, and found 20 paths, repeats included. The choices were of these sorts: at the grafted Ga, with the molecule's hydrogen going straight to the NMe₂; at the grafted Ga, with the molecule's proton passed on by an OH bonded to one Sn; at the grafted Ga, with the molecule's proton passed on by an OH bonded to two Sn; at the grafted Ga, with the molecule's proton passed on by an OH bonded to one Ga and one Sn. A second learned potential made 180 further searches for saddles and relaxed 200 poses of the adsorbed gas. The path that is given began as the second potential's proposal. 5 of the lowest paths were then tried in DFT. The record gives one that runs downhill from the gas if there is one, and otherwise the lowest, preferring those without side reactions. Each saddle has a negative curvature in DFT, and was followed down on both sides. A lower path, or another reaction altogether, may exist. Any barrier between the gas and the path's start wasn't searched for in DFT.", "zero_point_terms": "They are harmonic, from the vibrations of 20 atoms at and around the reacting bonds, with all the others held. Each is for r²SCAN+rVV10's own states, and needn't suit a method whose value is between others.", "warnings": "The optimiser's points go through the program's interface for dynamics, which can warn of a trajectory's energy whenever the search jumps to an unrelated structure. A real change of electronic state at a given structure shows against its single point, and is then listed as a doubt."}, "known_errors": ["This sort of step missed our check against measurements. Against 4 measured apparent activation energies, of silanes with silica's OH and of water with Al–CH₃, with zero-point terms added, r²SCAN+rVV10 was off by 0.27 eV on average (31% of their mean size), and too low in 2. On the same structures the error was 0.26 eV (30%) in HSE06-D3(BJ), 0.28 eV (33%) in rev-vdW-DF2, 0.48 eV (56%) in RPBE. Of 5 differences over 0.3 eV between those cases, r²SCAN+rVV10 had the right sign in 3, and was off by 0.45 eV (55%) on average. One reference was measured in supercritical CO₂, and one is our slope through two measured rates. No barrier of a metal precursor, or on a nitride, was checked. As a rough test of energies, one molecule's ligand exchanges in r²SCAN+rVV10 released this share of a whole cycle's measured heat, which includes the film's condensation: 72% for Al₂O₃.", "In 97 random steps of this kind, searched with one potential, a second search with twice the tries found a path more than 0.1 eV lower, or one with no barrier, in 16, where barriers averaged 0.9 eV. Three slower ones hadn't ended, and neither search can find a mechanism that wasn't among its routes.", "On our structures, mostly of non-metals, VASP's single points repeated 133 of r²SCAN+rVV10's barriers to 0.008 eV on average (1% of their mean size), and 159 reaction energies to 0.012 eV (1%). A finer k-mesh moved such values by under 0.01 eV on average (under 1%), and by 0.17 eV at most.", "Energies are electronic ones, extrapolated to no smearing, with no zero-point, thermal or entropy terms and no spin–orbit coupling. They hold for this slab and coverage, and the slab's size wasn't varied for this case."], "doubts": ["Some of these results are doubtful; see the notes after them."], "reacting_bonds": {"site_and_mechanism": "at the grafted Ga, with the molecule's proton passed on by an OH bonded to one Ga and one Sn", "bonds_to_form": ["Ga180–O199", "H200–O169", "H177–N182"], "bonds_to_break": ["O199–H200", "O169–H177"], "bonds_free_to_break_or_stay": ["Ga180–N182"]}, "outcome": "One saddle was found on the path. The path's largest rise is from the path's end to the products apart.", "values": [{"quantity": "barrier", "definition": "The energy of the saddle less that of the adsorbed complex. The path itself starts 0.21 eV above the latter, and no barrier between those two was calculated.", "eV": {"HSE06-D3(BJ)": 0.46, "rev-vdW-DF2": 0.37, "RPBE": 0.52}, "zero_point_term_to_add_eV": {"r²SCAN+rVV10": -0.12}}, {"quantity": "saddle's energy from the gas, with further reactions", "definition": "The energy of the saddle less that of the reactants apart. It's negative where the saddle lies below the gas's level. It isn't that of the equation as written, since other bonds have changed too (in the surface before the step, H167–N182 formed).", "eV": null, "withheld_because": ["In the surface from which it would count, a proton has already passed to the leaving amide, which the rest of the step lacks."]}, {"quantity": "reverse barrier", "definition": "The energy of the saddle less that of the path's end.", "eV": {"r²SCAN+rVV10": 0.92, "HSE06-D3(BJ)": 0.94, "rev-vdW-DF2": 0.88, "RPBE": 0.97}, "agreement": "The slab's 3 methods with dispersion span 0.06 eV, or 7% of r²SCAN+rVV10's value.", "zero_point_term_to_add_eV": {"r²SCAN+rVV10": -0.19}}, {"quantity": "largest rise", "definition": "Each method's own largest rise from one state to a later one, between the reactants and the products, among the states that it calculated. In r²SCAN+rVV10 it's from the path's end to the products apart.", "eV": {"r²SCAN+rVV10": 2.0, "HSE06-D3(BJ)": 1.95, "rev-vdW-DF2": 1.81, "RPBE": 0.9}, "agreement": "The slab's 3 methods with dispersion span 0.19 eV, or 9% of r²SCAN+rVV10's value.", "zero_point_term_to_add_eV": {"r²SCAN+rVV10": -0.12}}, {"quantity": "adsorption energy, with further reactions", "definition": "The energy of the adsorbed complex less that of the reactants apart. It's negative where the gas binds. The value includes a change of the surface's own, in which H167–N182 and O173–Ga180 parted. Only places near the reacting sites were searched. It isn't that of the equation as written, since other bonds have changed too (in the surface before the step, H167–N182 formed).", "eV": null, "withheld_because": ["In the surface from which it would count, a proton has already passed to the leaving amide, which the rest of the step lacks."]}, {"quantity": "reaction energy, with further reactions", "definition": "The energy of the products apart less that of the reactants apart. It's negative where the step releases energy. The surface after was relaxed from this path's end, and may not be in its lowest form. It isn't that of the equation as written, since other bonds have changed too (in the surface before the step, H167–N182 formed).", "eV": null, "withheld_because": ["In the surface from which it would count, a proton has already passed to the leaving amide, which the rest of the step lacks."]}, {"quantity": "reaction energy to the lowest product found, with further reactions", "definition": "The same equation's energy, to the lowest product of a separate search over sites and conformers, which a learned potential proposed and DFT relaxed. No path to that product was calculated. Its route or site, before it relaxed: with the Ga set on two O of the face's, in a search over the places beside its anchor. In it O169 is bonded to H177 and Sn141; Ga180 is bonded to N191, O199, O161 and O173; O199 is bonded to H201 and Ga180. It isn't that of the equation as written, since other bonds have changed too (in the surface before the step, H167–N182 formed).", "eV": null, "withheld_because": ["In the surface from which it would count, a proton has already passed to the leaving amide, which the rest of the step lacks."]}, {"quantity": "reaction energy before anything leaves, with further reactions", "definition": "The energy of the path's end less that of the reactants apart. It isn't that of the equation as written, since other bonds have changed too (in the surface before the step, H167–N182 formed).", "eV": null, "withheld_because": ["In the surface from which it would count, a proton has already passed to the leaving amide, which the rest of the step lacks."]}, {"quantity": "desorption energy of what leaves", "definition": "The energy of the products apart less that of the path's end. It includes the surface's relaxation afterwards, and no barrier to it was searched for.", "eV": {"r²SCAN+rVV10": 2.0, "HSE06-D3(BJ)": 1.95, "rev-vdW-DF2": 1.81, "RPBE": 0.9}, "agreement": "The slab's 3 methods with dispersion agree on the sign, and span 0.19 eV, or 9% of r²SCAN+rVV10's value. RPBE, without dispersion, has the same sign as r²SCAN+rVV10.", "zero_point_term_to_add_eV": {"r²SCAN+rVV10": -0.12}}], "rate_constants": {"about": "log₁₀ of rates in s⁻¹ over one saddle at one site, by harmonic transition-state theory. Each takes its method's energies, and r²SCAN+rVV10's quantum vibrations of the atoms that the zero-point terms cover, with those under 50 cm⁻¹ raised to that. The spread is that of the methods with dispersion. It isn't the whole error, since tunnelling, other paths, anharmonic motion and the other atoms' entropy are left out. None is given where a barrier is too low for the theory, or from a molecule that the method binds by under 3kT. They haven't been checked against measurements, and aren't rates of growth or etching.", "tables": [{"of": "From the adsorbed complex over the saddle. The molecule can desorb instead, so this doesn't rank gases by how readily they react. The products lie above this saddle, so the whole step can be far slower.", "rates": [{"celsius": 100, "log10_per_second": {"r²SCAN+rVV10": 8.9, "HSE06-D3(BJ)": 7.8, "rev-vdW-DF2": 9.0, "RPBE": null}, "spread_in_decades": 1.2}, {"celsius": 200, "log10_per_second": {"r²SCAN+rVV10": 9.6, "HSE06-D3(BJ)": 8.8, "rev-vdW-DF2": 9.8, "RPBE": null}, "spread_in_decades": 1.0}, {"celsius": 300, "log10_per_second": {"r²SCAN+rVV10": 10.1, "HSE06-D3(BJ)": 9.5, "rev-vdW-DF2": 10.2, "RPBE": null}, "spread_in_decades": 0.7}, {"celsius": 400, "log10_per_second": {"r²SCAN+rVV10": 10.5, "HSE06-D3(BJ)": 9.9, "rev-vdW-DF2": null, "RPBE": null}}]}, {"of": "Backwards from the path's end over the saddle. The molecule can desorb instead, so this doesn't rank gases by how readily they react.", "rates": [{"celsius": 100, "log10_per_second": {"r²SCAN+rVV10": 2.7, "HSE06-D3(BJ)": 2.4, "rev-vdW-DF2": 3.2, "RPBE": 2.0}, "spread_in_decades": 0.8}, {"celsius": 200, "log10_per_second": {"r²SCAN+rVV10": 4.8, "HSE06-D3(BJ)": 4.5, "rev-vdW-DF2": 5.2, "RPBE": 4.2}, "spread_in_decades": 0.7}, {"celsius": 300, "log10_per_second": {"r²SCAN+rVV10": 6.1, "HSE06-D3(BJ)": 5.9, "rev-vdW-DF2": 6.5, "RPBE": 5.7}, "spread_in_decades": 0.6}, {"celsius": 400, "log10_per_second": {"r²SCAN+rVV10": 7.1, "HSE06-D3(BJ)": 6.9, "rev-vdW-DF2": 7.4, "RPBE": 6.7}, "spread_in_decades": 0.5}]}]}, "states": {"about": "All of these are r²SCAN+rVV10's, unless a key names another method. An atom's number is its place in the cell, and a bonded neighbour is any atom within about 1.3 times the sum of the covalent radii, which at a saddle can be a mere contact. Energies count from the surface before the step, with any arriving gas far away. An imaginary wavenumber is from DFT's curvature along a direction that the optimiser's model gave, so its size is a lower limit. Stiff vibrations are the harmonic ones above 1300 cm⁻¹, of the atoms around the reacting bonds alone. A slab's gap and edges are those of the whole thin slab at its k-points, surface states and underside included, so they aren't the material's own. Where a molecule has no bound empty level, its LUMO is a state of its box. The dipole is the whole cell's, and is positive where its positive end is on top.", "in_order": [{"state": "the surface before the step", "is": "a minimum", "lengths_Å": {"H177–N182": 5.55, "O169–H177": 0.97, "Ga180–N182": 1.99}, "bonded_neighbours_Å": {"O169": "H177 0.97, Sn141 2.02", "H177": "O169 0.97", "Ga180": "O161 1.83, O173 1.90, N191 1.84, N182 1.99", "N182": "H167 1.04, C183 1.47, C181 1.49, Ga180 1.99"}, "bader_charges_e": {"O169": -1.23, "H177": 0.59, "Ga180": 1.84, "N182": -1.17}, "gap_eV": {"r²SCAN+rVV10": 1.11, "HSE06-D3(BJ)": 2.0}, "band_edges_from_the_vacuum_eV": {"r²SCAN+rVV10": {"highest_filled": -5.13, "lowest_empty": -4.03}, "HSE06-D3(BJ)": {"highest_filled": -5.8, "lowest_empty": -3.8}}, "dipole_e_Å": 0.83}, {"state": "the arriving gas", "is": "a molecule of H₂O", "lengths_Å": {"O199–H200": 0.96}, "stiff_vibrations_per_cm": [1642, 3811, 3913], "bonded_neighbours_Å": {"O199": "H200 0.96, H201 0.96", "H200": "O199 0.96"}, "bader_charges_e": {"O199": -1.13, "H200": 0.57}, "homo_lumo_gap_eV": {"r²SCAN+rVV10": 7.22, "HSE06-D3(BJ)": 7.97}}, {"state": "the adsorbed complex", "is": "a minimum off the path, the lowest that was found with the gas whole, which may lie at another site", "energy_eV": -0.26, "lengths_Å": {"O199–H200": 0.96, "O199–H165": 1.5, "H201–O172": 1.54}, "bonded_neighbours_Å": {"H165": "O159 1.03", "O172": "H176 1.00, Sn143 2.01", "O199": "H200 0.96, H201 1.02", "H200": "O199 0.96", "H201": "O199 1.02"}, "bader_charges_e": {"H165": 0.66, "O172": -1.28, "O199": -1.22, "H200": 0.58, "H201": 0.65, "sum over the atoms from the gas": 0.01}, "gap_eV": {"r²SCAN+rVV10": 0.04, "HSE06-D3(BJ)": 0.26}, "dipole_e_Å": 0.51, "other_bonds_since_the_reactants": "O160–H167 and O169–Ga180 formed, and H167–N182 and O173–Ga180 parted"}, {"state": "the path's start", "is": "a minimum", "energy_eV": -0.05, "lengths_Å": {"Ga180–O199": 1.97, "H200–O169": 2.77, "H177–N182": 1.78, "O199–H200": 1.01, "O169–H177": 1.0, "Ga180–N182": 1.87}, "other_bonds_since_the_reactants": "O160–H167 formed, and H167–N182 and O173–Ga180 parted"}, {"state": "the saddle", "is": "a saddle", "energy_eV": 0.12, "lengths_Å": {"Ga180–O199": 1.89, "H200–O169": 1.2, "H177–N182": 1.73, "O199–H200": 1.25, "O169–H177": 1.03, "Ga180–N182": 1.91}, "angles_deg": {"H200–O199–Ga180": 101, "N182–Ga180–O199": 93, "O199–H200–O169": 161, "H177–O169–H200": 94, "O169–H177–N182": 149, "Ga180–N182–H177": 94}, "imaginary_wavenumber_per_cm": 650, "bonded_neighbours_Å": {"O169": "H177 1.03, H200 1.20, Sn141 2.06", "H177": "O169 1.03", "Ga180": "N191 1.87, N182 1.91, O199 1.89, O161 1.92", "N182": "C181 1.46, C183 1.47, Ga180 1.91", "O199": "H201 0.96, H200 1.25, Ga180 1.89", "H200": "O169 1.20, O199 1.25"}, "bader_charges_e": {"O169": -1.27, "H177": 0.61, "Ga180": 1.8, "N182": -1.21, "O199": -1.25, "H200": 0.64}, "gap_eV": {"r²SCAN+rVV10": 0.23, "HSE06-D3(BJ)": 1.04}, "dipole_e_Å": 0.19, "other_bonds_since_the_reactants": "O160–H167 formed, and H167–N182 and O173–Ga180 parted"}, {"state": "the path's end", "is": "a minimum", "energy_eV": -0.8, "lengths_Å": {"Ga180–O199": 1.8, "H200–O169": 0.97, "H177–N182": 1.03, "O199–H200": 2.56, "O169–H177": 1.96, "Ga180–N182": 2.02}, "bonded_neighbours_Å": {"O169": "H200 0.97, Sn141 2.02", "H177": "N182 1.03", "Ga180": "O199 1.80, O161 1.90, N191 1.86, N182 2.02", "N182": "H177 1.03, C181 1.48, C183 1.49, Ga180 2.02", "O199": "H201 0.96, Ga180 1.80", "H200": "O169 0.97"}, "bader_charges_e": {"O169": -1.25, "H177": 0.47, "Ga180": 1.84, "N182": -1.15, "O199": -1.26, "H200": 0.6}, "gap_eV": {"r²SCAN+rVV10": 0.49, "HSE06-D3(BJ)": 1.31}, "dipole_e_Å": 0.44, "other_bonds_since_the_reactants": "O160–H167 formed, and H167–N182 and O173–Ga180 parted"}, {"state": "the surface after the step", "is": "a minimum", "lengths_Å": {"Ga180–O199": 1.76, "H200–O169": 0.97, "O199–H200": 1.92}, "stiff_vibrations_per_cm": [3208, 3583, 3621], "bonded_neighbours_Å": {"O169": "H200 0.97, Sn141 2.01", "Ga180": "O199 1.76, O161 1.84, N191 1.78", "O199": "H201 0.97, Ga180 1.76", "H200": "O169 0.97"}, "bader_charges_e": {"O169": -1.26, "Ga180": 1.78, "O199": -1.24, "H200": 0.61}, "gap_eV": {"r²SCAN+rVV10": 0.61, "HSE06-D3(BJ)": 1.43}, "band_edges_from_the_vacuum_eV": {"r²SCAN+rVV10": {"highest_filled": -5.73, "lowest_empty": -5.11}, "HSE06-D3(BJ)": {"highest_filled": -6.37, "lowest_empty": -4.94}}, "dipole_e_Å": 0.05, "other_bonds_since_the_reactants": "O160–H167 formed, and O173–Ga180 parted"}, {"state": "the leaving gas", "is": "a molecule of C₂H₇N", "lengths_Å": {"H177–N182": 1.01}, "bonded_neighbours_Å": {"H177": "N182 1.01", "N182": "H177 1.01, C183 1.45, C181 1.45"}, "bader_charges_e": {"H177": 0.34, "N182": -1.03}, "homo_lumo_gap_eV": {"r²SCAN+rVV10": 5.14, "HSE06-D3(BJ)": 5.59}}]}, "structures": {"about": "Positions in Å of the reacting groups and the atoms that hold them, with the vacuum along +z. The slab is periodic in its plane, so two bonded atoms may be printed a cell apart. The minima and saddles are r²SCAN+rVV10's.", "the path's start": "Sn141 9.74 2.81 18.52; O161 11.62 0.08 19.78; O169 9.37 3.19 20.43; H177 10.15 2.97 21.03; Ga180 11.07 0.35 21.58; C181 12.49 2.66 22.44; N182 11.16 2.11 22.21; C183 10.31 2.35 23.37; H184 12.99 2.22 23.32; H185 13.13 2.52 21.57; H186 12.41 3.74 22.62; H187 9.31 1.95 23.21; H188 10.22 3.43 23.53; H189 10.71 1.91 24.30; N191 11.78 -1.18 22.39; O199 9.13 0.04 21.53; H200 8.43 0.69 21.20; H201 8.95 -0.78 21.02", "the saddle": "Sn141 9.77 2.76 18.51; O161 11.69 0.07 19.76; O169 9.60 2.82 20.57; H177 10.49 2.87 21.08; Ga180 11.30 0.40 21.61; C181 12.93 2.73 22.38; N182 11.58 2.19 22.22; C183 10.86 2.39 23.49; H184 13.50 2.22 23.17; H185 13.49 2.67 21.45; H186 12.86 3.79 22.67; H187 9.84 2.01 23.42; H188 10.81 3.47 23.70; H189 11.36 1.91 24.34; N191 11.95 -1.15 22.42; O199 9.42 0.62 21.55; H200 9.32 1.74 21.00; H201 8.88 -0.05 21.12", "the path's end": "Sn141 9.74 2.80 18.50; O161 11.69 0.06 19.78; O169 9.44 3.12 20.47; H177 11.12 2.78 21.42; Ga180 11.30 0.30 21.62; C181 12.89 2.73 22.47; N182 11.53 2.23 22.18; C183 10.65 2.45 23.36; H184 13.30 2.17 23.31; H185 13.53 2.60 21.60; H186 12.84 3.79 22.73; H187 9.64 2.12 23.12; H188 10.65 3.51 23.61; H189 11.02 1.88 24.20; N191 12.38 -0.93 22.50; O199 9.51 0.17 21.85; H200 8.86 2.41 20.80; H201 9.10 -0.50 21.30"}, "notes_on_the_results": {"doubts": ["The prepared surface is metastable. In r²SCAN+rVV10 the step before also gave a product 1.30 eV lower, in which a further proton or ligand had moved.", "As the surface before the step was relaxed, H167–N182 and O173–Ga180 formed, and O160–H167 parted, so it may differ from its description.", "The search met a form of the surface 0.90 eV below the one that it began from, and energies count from the lower. A state that doesn't share that form may be too high by about as much.", "One of the potential's lowest adsorbed complexes reacted as DFT relaxed it, by this step or another, so there may be a way with no barrier, or a deeper well before the saddle.", "This path's product lies 1.4 eV above the lowest that was found in r²SCAN+rVV10, so the rise to it is this path's alone, and the step's may be far lower.", "The single point of the adsorbed complex has a force of 0.11 eV/Å, where the run that made its structure had 0.02."]}, "run_times": ["search for the lowest product with the learned potential PET-MAD and D3(BJ), 2 runs (201 to 208 atoms): 1,072 to 1,421 s each on 16 vCPUs (AMD EPYC, Intel Xeon).", "first guesses at the step's saddles with the learned potential PET-MAD and D3(BJ), 2 runs (201 to 208 atoms): 1,111 to 1,314 s each on 16 vCPUs (AMD EPYC).", "relaxations with a learned potential, and not DFT, 3 runs (191 to 201 atoms): 43 to 63 s each on one shared H100.", "checks of the proposed structures with the learned potential PET-MAD and D3(BJ), 3 runs (201 to 208 atoms): 108 to 1,470 s each on 8 vCPUs (AMD EPYC, Intel Xeon).", "r²SCAN+rVV10 relaxation in our DFT code, with the learned potential PET-MAD choosing the steps, 19 runs (180 to 201 atoms): 51 to 550 s each on 16 vCPUs (AMD EPYC, Intel Xeon).", "r²SCAN+rVV10 single point in our DFT code, with a search for lower electronic states, 22 runs (180 to 201 atoms): 71 to 1,277 s each on 16 vCPUs (AMD EPYC, AMD EPYC 9755, Intel Xeon, Intel Xeon 6975P-C, Intel Xeon Platinum 8259CL).", "r²SCAN+rVV10 relaxation of a molecule in our DFT code, with the learned potential PET-MAD choosing the steps (28 atoms): 26 s on 16 vCPUs (AMD EPYC).", "r²SCAN+rVV10 single point of a molecule in our DFT code, with a search for lower electronic states (28 atoms): 31 s on 16 vCPUs (AMD EPYC).", "relaxations with the learned potential PET-MAD and D3(BJ), 2 runs (191 to 198 atoms): 231 to 376 s each on 16 vCPUs (AMD EPYC).", "search for the step's paths with the learned potential PET-MAD and D3(BJ) (201 atoms): 18,455 s on 16 vCPUs (AMD EPYC).", "searches for saddles and their ends with a learned potential, and not DFT, 3 runs (201 atoms): 22 to 663 s each on one shared H100.", "turning groups about their bonds, with no energies: 4 s on 4 vCPUs (AMD EPYC).", "r²SCAN+rVV10 relaxation of a molecule in our DFT code, with the learned potential PET-MAD choosing the steps, 3 runs (3 to 10 atoms): 12 to 28 s each on 8 vCPUs (AMD EPYC, Intel Xeon).", "r²SCAN+rVV10 single point of a molecule in our DFT code, with a search for lower electronic states, 3 runs (3 to 10 atoms): 15 to 40 s each on 8 vCPUs (AMD EPYC, Intel Xeon).", "r²SCAN+rVV10 search for saddles and their ends in our DFT code, with the learned potential PET-MAD choosing the steps (201 atoms): 4,179 s on 16 vCPUs (Intel Xeon).", "rev-vdW-DF2 single point in our DFT code, with a search for lower electronic states, 2 runs (191 to 198 atoms): 162 to 220 s each on 16 vCPUs (AMD EPYC 9755, Intel Xeon).", "RPBE single point in our DFT code, with a search for lower electronic states, 2 runs (191 to 198 atoms): 100 to 117 s each on 16 vCPUs (Intel Xeon).", "HSE06-D3(BJ) single point in our DFT code, with a search for lower electronic states, 2 runs (191 to 198 atoms): 20 to 28 s each on one H100.", "rev-vdW-DF2 single point of a molecule in our DFT code, with a search for lower electronic states, 2 runs (3 to 10 atoms): 11 to 55 s each on 8 vCPUs (AMD EPYC, Intel Xeon).", "RPBE single point of a molecule in our DFT code, with a search for lower electronic states, 2 runs (3 to 10 atoms): 6 to 36 s each on 8 vCPUs (AMD EPYC, Intel Xeon).", "HSE06-D3(BJ) single point of a molecule in our DFT code, with a search for lower electronic states, 2 runs (3 to 10 atoms): 12 to 65 s each on 8 vCPUs (AMD EPYC, Intel Xeon).", "rev-vdW-DF2 single points on 4 structures in our DFT code, with a search for lower electronic states (201 atoms): 740 s on 16 vCPUs (Intel Xeon).", "RPBE single points on 4 structures in our DFT code, with a search for lower electronic states (201 atoms): 516 s on 16 vCPUs (Intel Xeon).", "HSE06-D3(BJ) single points on 4 structures in our DFT code, with a search for lower electronic states (201 atoms): 120 s on one H100.", "r²SCAN+rVV10 force constants by finite differences in our DFT code, 5 runs (191 to 201 atoms): 632 to 1,378 s each on 16 vCPUs (AMD EPYC).", "r²SCAN+rVV10 force constants by finite differences in our DFT code, 2 runs (3 to 10 atoms): 35 to 350 s each on 8 vCPUs (AMD EPYC, Intel Xeon)."]}